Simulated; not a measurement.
{"material": "amorphous Ge₀.₆B₀.₄O₁.₈ on GaN", "family": "amorphous insulators on GaN and silicon carbide", "design": {"channel": "GaN", "host": "Ge", "guest": "B", "share": 0.4, "nitrogen": 0}, "what": "one periodic stack of amorphous Ge₀.₆B₀.₄O₁.₈ and GaN(0001), with two interfaces", "formula": "Ga120B18Ge27H18N120O90", "method": "Quenched from the melt with the learned potential PET-MAD, and partly relaxed in r²SCAN with the channel's inner planes held. The barriers use this stack's line-up, HSE06 edges for the channel, and dielectric-dependent PBE0 edges for the vibrating glass. The channel is two mirrored halves, whose backs are capped with hydrogen and face each other across a gap.", "check_against_measurements": {"summary": "Barriers for holes were compared with 18 photoemission values from three groups, mostly of simple oxides on GaN. A change of insulator within one group's values was 0.63 eV off, against 1.03 eV for predicting no change, but among the metal oxides alone it was hardly better than predicting no change. Barriers for electrons failed the same check (1.6 eV off, no better than no change), and oxynitrides, the interface's own dipole and the other properties are unchecked.", "properties": {"barrier for holes": {"bar": "missed, with an error in a change of 0.63 eV, where 0.5 was allowed and predicting no change gives 1.03", "least_change_taken_as_resolved": "0.65 eV"}}, "failed": {"barrier for electrons": "an error in a change of 1.63 eV, against a bar of 0.50 and 1.60 for predicting no change"}}, "known_limit": "Against 12 measured cases on GaN and SiC, ten of this method's conduction edges were within about 0.8 eV, as often high as low. MgO's was about 3 eV too low, and that of an oxide of Al and Ti 1.5 eV too high. So a change in the barrier for electrons between insulators was no better than predicting none.", "caveats": ["By our own rule, a cell is partly crystallised if its cations' strongest Bragg peak is over half a perfect crystal's. Glassy ones have 0.15 to 0.4 of it, and some lie between.", "The hybrid's gaps of these glasses can miss those of real films by about 2 eV either way. Silica's is 9.9 eV against a measured 8.9 (Afanas'ev and Stesmans, 2000), and MgO's barriers on GaN are 2.3 eV for holes and 0.1 for electrons, against a measured 1.2 and 2.8 (Supardan and colleagues, 2019)."], "quench_ps": 14.1, "partly_crystallised": false, "strongest_bragg_peak_of_the_cations": 0.185, "barriers_ev": {"electrons": 2.124, "holes": 2.57}, "r2scan_gap_at_one_k_point_ev": 1.986, "largest_force_left_ev_angstrom": 0.017, "structure_from_learned_potential": {"lattice_angstrom": [[9.567, 5.524, 0.0], [-9.567, 5.524, 0.0], [0.0, 0.0, 49.925]], "sites_fractional": [["Ga", 0.0038, 0.4983, 0.561], ["Ga", 0.1699, 0.8308, 0.5627], ["Ga", 0.0007, 0.0034, 0.562], ["Ga", 0.1649, 0.3343, 0.5633], ["Ga", 0.3335, 0.6692, 0.5605], ["Ga", 0.3303, 0.1672, 0.5611], ["Ga", 0.5048, 0.4964, 0.5614], ["Ga", 0.6638, 0.831, 0.5628], ["Ga", 0.5016, 0.0013, 0.5613], ["Ga", 0.6642, 0.3282, 0.5595], ["Ga", 0.8333, 0.663, 0.5649], ["Ga", 0.8339, 0.1654, 0.5603], ["N", 0.1677, 0.6666, 0.5478], ["N", 0.3324, 0.0003, 0.5495], ["N", 0.1649, 0.1694, 0.5487], ["N", 0.337, 0.5012, 0.5506], ["N", 0.5006, 0.8341, 0.5486], ["N", 0.4982, 0.3291, 0.5475], ["N", 0.6704, 0.667, 0.5499], ["N", 0.8301, 0.9955, 0.5492], ["N", 0.6664, 0.1651, 0.5476], ["N", 0.8339, 0.4984, 0.5501], ["N", 0.0007, 0.8325, 0.5516], ["N", 0.0002, 0.3313, 0.5479], ["Ga", 0.1669, 0.6669, 0.5095], ["Ga", 0.3331, 0.0, 0.5103], ["Ga", 0.1662, 0.1675, 0.51], ["Ga", 0.3335, 0.4996, 0.5106], ["Ga", 0.5007, 0.8337, 0.5099], ["Ga", 0.4993, 0.3326, 0.5092], ["Ga", 0.6678, 0.6671, 0.5107], ["Ga", 0.8326, 0.999, 0.5102], ["Ga", 0.6666, 0.1663, 0.5093], ["Ga", 0.8338, 0.5005, 0.5105], ["Ga", 0.9998, 0.8329, 0.5112], ["Ga", 0.0004, 0.3331, 0.5097], ["N", 0.0, 0.5, 0.4972], ["N", 0.1667, 0.8333, 0.4972], ["N", 0.0, 0.0, 0.4972], ["N", 0.1667, 0.3333, 0.4972], ["N", 0.3333, 0.6667, 0.4972], ["N", 0.3333, 0.1667, 0.4972], ["N", 0.5, 0.5, 0.4972], ["N", 0.6667, 0.8333, 0.4972], ["N", 0.5, 0.0, 0.4972], ["N", 0.6667, 0.3333, 0.4972], ["N", 0.8333, 0.6667, 0.4972], ["N", 0.8333, 0.1667, 0.4972], ["Ga", 0.0, 0.5, 0.458], ["Ga", 0.1667, 0.8333, 0.458], ["Ga", 0.0, 0.0, 0.458], ["Ga", 0.1667, 0.3333, 0.458], ["Ga", 0.3333, 0.6667, 0.458], ["Ga", 0.3333, 0.1667, 0.458], ["Ga", 0.5, 0.5, 0.458], ["Ga", 0.6667, 0.8333, 0.458], ["Ga", 0.5, 0.0, 0.458], ["Ga", 0.6667, 0.3333, 0.458], ["Ga", 0.8333, 0.6667, 0.458], ["Ga", 0.8333, 0.1667, 0.458], ["N", 0.1667, 0.6667, 0.4451], ["N", 0.3333, 1.0, 0.4451], ["N", 0.1667, 0.1667, 0.4451], ["N", 0.3333, 0.5, 0.4451], ["N", 0.5, 0.8333, 0.4451], ["N", 0.5, 0.3333, 0.4451], ["N", 0.6667, 0.6667, 0.4451], ["N", 0.8333, 1.0, 0.4451], ["N", 0.6667, 0.1667, 0.4451], ["N", 0.8333, 0.5, 0.4451], ["N", 0.0, 0.8333, 0.4451], ["N", 1.0, 0.3333, 0.4451], ["Ga", 0.1667, 0.6667, 0.4059], ["Ga", 0.3333, 1.0, 0.4059], ["Ga", 0.1667, 0.1667, 0.4059], ["Ga", 0.3333, 0.5, 0.4059], ["Ga", 0.5, 0.8333, 0.4059], ["Ga", 0.5, 0.3333, 0.4059], ["Ga", 0.6667, 0.6667, 0.4059], ["Ga", 0.8333, 1.0, 0.4059], ["Ga", 0.6667, 0.1667, 0.4059], ["Ga", 0.8333, 0.5, 0.4059], ["Ga", 0.0, 0.8333, 0.4059], ["Ga", 1.0, 0.3333, 0.4059], ["N", 0.0, 0.5, 0.3931], ["N", 0.1667, 0.8333, 0.3931], ["N", 0.0, 0.0, 0.3931], ["N", 0.1667, 0.3333, 0.3931], ["N", 0.3333, 0.6667, 0.3931], ["N", 0.3333, 0.1667, 0.3931], ["N", 0.5, 0.5, 0.3931], ["N", 0.6667, 0.8333, 0.3931], ["N", 0.5, 0.0, 0.3931], ["N", 0.6667, 0.3333, 0.3931], ["N", 0.8333, 0.6667, 0.3931], ["N", 0.8333, 0.1667, 0.3931], ["Ga", 0.0, 0.5, 0.3539], ["Ga", 0.1667, 0.8333, 0.3539], ["Ga", 0.0, 0.0, 0.3539], ["Ga", 0.1667, 0.3333, 0.3539], ["Ga", 0.3333, 0.6667, 0.3539], ["Ga", 0.3333, 0.1667, 0.3539], ["Ga", 0.5, 0.5, 0.3539], ["Ga", 0.6667, 0.8333, 0.3539], ["Ga", 0.5, 0.0, 0.3539], ["Ga", 0.6667, 0.3333, 0.3539], ["Ga", 0.8333, 0.6667, 0.3539], ["Ga", 0.8333, 0.1667, 0.3539], ["N", 0.1667, 0.6667, 0.3411], ["N", 0.3333, 1.0, 0.3411], ["N", 0.1667, 0.1667, 0.3411], ["N", 0.3333, 0.5, 0.3411], ["N", 0.5, 0.8333, 0.3411], ["N", 0.5, 0.3333, 0.3411], ["N", 0.6667, 0.6667, 0.3411], ["N", 0.8333, 1.0, 0.3411], ["N", 0.6667, 0.1667, 0.3411], ["N", 0.8333, 0.5, 0.3411], ["N", 0.0, 0.8333, 0.3411], ["N", 1.0, 0.3333, 0.3411], ["H", 0.3333, 1.0, 0.3207], ["H", 0.1667, 0.1667, 0.3207], ["H", 0.3333, 0.5, 0.3207], ["H", 0.5, 0.8333, 0.3207], ["H", 0.6667, 0.6667, 0.3207], ["H", 0.6667, 0.1667, 0.3207], ["H", 0.8333, 0.5, 0.3207], ["H", 0.0, 0.8333, 0.3207], ["H", 1.0, 0.3333, 0.3207], ["Ga", 0.0027, 0.496, 0.0059], ["Ga", 0.1693, 0.8357, 0.9976], ["Ga", 0.0027, 0.9993, 0.0005], ["Ga", 0.1739, 0.3333, 0.9981], ["Ga", 0.3378, 0.6677, 0.9992], ["Ga", 0.3376, 0.1706, 0.9996], ["Ga", 0.5018, 0.4924, 0.9991], ["Ga", 0.6658, 0.8294, 0.0014], ["Ga", 0.5044, 1.0, 0.0015], ["Ga", 0.6692, 0.3292, 0.0017], ["Ga", 0.82, 0.6548, 0.998], ["Ga", 0.8346, 0.1589, 0.0042], ["N", 0.1679, 0.6677, 0.0115], ["N", 0.3352, 0.0003, 0.0119], ["N", 0.1716, 0.1683, 0.0131], ["N", 0.3354, 0.5014, 0.0121], ["N", 0.5002, 0.8331, 0.0141], ["N", 0.5052, 0.3299, 0.0141], ["N", 0.6626, 0.6616, 0.0135], ["N", 0.8351, 0.9928, 0.0143], ["N", 0.6697, 0.163, 0.0148], ["N", 0.8365, 0.4985, 0.0128], ["N", 0.9948, 0.8243, 0.0102], ["N", 0.0025, 0.3296, 0.0139], ["Ga", 0.169, 0.6689, 0.0519], ["Ga", 0.3337, 0.0007, 0.0515], ["Ga", 0.168, 0.1677, 0.0518], ["Ga", 0.3339, 0.5003, 0.0511], ["Ga", 0.5002, 0.8332, 0.0524], ["Ga", 0.5, 0.333, 0.0523], ["Ga", 0.6656, 0.6654, 0.052], ["Ga", 0.8334, 0.9979, 0.0528], ["Ga", 0.6664, 0.1661, 0.0531], ["Ga", 0.8325, 0.5002, 0.0525], ["Ga", 0.9988, 0.8315, 0.0508], ["Ga", 0.0012, 0.3321, 0.053], ["N", 0.0, 0.5, 0.0648], ["N", 0.1667, 0.8333, 0.0648], ["N", 0.0, 0.0, 0.0648], ["N", 0.1667, 0.3333, 0.0648], ["N", 0.3333, 0.6667, 0.0648], ["N", 0.3333, 0.1667, 0.0648], ["N", 0.5, 0.5, 0.0648], ["N", 0.6667, 0.8333, 0.0648], ["N", 0.5, 0.0, 0.0648], ["N", 0.6667, 0.3333, 0.0648], ["N", 0.8333, 0.6667, 0.0648], ["N", 0.8333, 0.1667, 0.0648], ["Ga", 0.0, 0.5, 0.104], ["Ga", 0.1667, 0.8333, 0.104], ["Ga", 0.0, 0.0, 0.104], ["Ga", 0.1667, 0.3333, 0.104], ["Ga", 0.3333, 0.6667, 0.104], ["Ga", 0.3333, 0.1667, 0.104], ["Ga", 0.5, 0.5, 0.104], ["Ga", 0.6667, 0.8333, 0.104], ["Ga", 0.5, 0.0, 0.104], ["Ga", 0.6667, 0.3333, 0.104], ["Ga", 0.8333, 0.6667, 0.104], ["Ga", 0.8333, 0.1667, 0.104], ["N", 0.1667, 0.6667, 0.1169], ["N", 0.3333, 1.0, 0.1169], ["N", 0.1667, 0.1667, 0.1169], ["N", 0.3333, 0.5, 0.1169], ["N", 0.5, 0.8333, 0.1169], ["N", 0.5, 0.3333, 0.1169], ["N", 0.6667, 0.6667, 0.1169], ["N", 0.8333, 1.0, 0.1169], ["N", 0.6667, 0.1667, 0.1169], ["N", 0.8333, 0.5, 0.1169], ["N", 0.0, 0.8333, 0.1169], ["N", 1.0, 0.3333, 0.1169], ["Ga", 0.1667, 0.6667, 0.1561], ["Ga", 0.3333, 1.0, 0.1561], ["Ga", 0.1667, 0.1667, 0.1561], ["Ga", 0.3333, 0.5, 0.1561], ["Ga", 0.5, 0.8333, 0.1561], ["Ga", 0.5, 0.3333, 0.1561], ["Ga", 0.6667, 0.6667, 0.1561], ["Ga", 0.8333, 1.0, 0.1561], ["Ga", 0.6667, 0.1667, 0.1561], ["Ga", 0.8333, 0.5, 0.1561], ["Ga", 0.0, 0.8333, 0.1561], ["Ga", 1.0, 0.3333, 0.1561], ["N", 0.0, 0.5, 0.1689], ["N", 0.1667, 0.8333, 0.1689], ["N", 0.0, 0.0, 0.1689], ["N", 0.1667, 0.3333, 0.1689], ["N", 0.3333, 0.6667, 0.1689], ["N", 0.3333, 0.1667, 0.1689], ["N", 0.5, 0.5, 0.1689], ["N", 0.6667, 0.8333, 0.1689], ["N", 0.5, 0.0, 0.1689], ["N", 0.6667, 0.3333, 0.1689], ["N", 0.8333, 0.6667, 0.1689], ["N", 0.8333, 0.1667, 0.1689], ["Ga", 0.0, 0.5, 0.2081], ["Ga", 0.1667, 0.8333, 0.2081], ["Ga", 0.0, 0.0, 0.2081], ["Ga", 0.1667, 0.3333, 0.2081], ["Ga", 0.3333, 0.6667, 0.2081], ["Ga", 0.3333, 0.1667, 0.2081], ["Ga", 0.5, 0.5, 0.2081], ["Ga", 0.6667, 0.8333, 0.2081], ["Ga", 0.5, 0.0, 0.2081], ["Ga", 0.6667, 0.3333, 0.2081], ["Ga", 0.8333, 0.6667, 0.2081], ["Ga", 0.8333, 0.1667, 0.2081], ["N", 0.1667, 0.6667, 0.2209], ["N", 0.3333, 1.0, 0.2209], ["N", 0.1667, 0.1667, 0.2209], ["N", 0.3333, 0.5, 0.2209], ["N", 0.5, 0.8333, 0.2209], ["N", 0.5, 0.3333, 0.2209], ["N", 0.6667, 0.6667, 0.2209], ["N", 0.8333, 1.0, 0.2209], ["N", 0.6667, 0.1667, 0.2209], ["N", 0.8333, 0.5, 0.2209], ["N", 0.0, 0.8333, 0.2209], ["N", 1.0, 0.3333, 0.2209], ["H", 0.3333, 1.0, 0.2413], ["H", 0.1667, 0.1667, 0.2413], ["H", 0.3333, 0.5, 0.2413], ["H", 0.5, 0.8333, 0.2413], ["H", 0.6667, 0.6667, 0.2413], ["H", 0.6667, 0.1667, 0.2413], ["H", 0.8333, 0.5, 0.2413], ["H", 0.0, 0.8333, 0.2413], ["H", 1.0, 0.3333, 0.2413], ["O", 0.1087, 0.6617, 0.7623], ["O", 0.8709, 0.8314, 0.9356], ["O", 0.2067, 0.542, 0.8539], ["O", 0.9306, 0.7716, 0.7665], ["O", 0.5786, 0.3823, 0.6364], ["O", 0.8033, 0.1214, 0.7064], ["O", 0.782, 0.8887, 0.7869], ["B", 0.038, 0.8993, 0.647], ["Ge", 0.9233, 0.6529, 0.833], ["O", 0.3884, 0.1668, 0.7483], ["Ge", 0.9832, 0.2546, 0.9457], ["O", 0.3521, 0.71, 0.9635], ["B", 0.7852, 0.7699, 0.9138], ["O", 0.7341, 0.4255, 0.6828], ["O", 0.8147, 0.6205, 0.6012], ["O", 0.9232, 0.0883, 0.6398], ["B", 0.6506, 0.5168, 0.8498], ["O", 0.1049, 0.1014, 0.7079], ["O", 0.7449, 0.5299, 0.8297], ["Ge", 0.8086, 0.3398, 0.9044], ["Ge", 0.8911, 0.9011, 0.7603], ["B", 0.0566, 0.1306, 0.7309], ["Ge", 0.4769, 0.8767, 0.6797], ["Ge", 0.8927, 0.4861, 0.699], ["O", 0.8103, 0.1849, 0.5954], ["O", 0.52, 0.5072, 0.6794], ["O", 0.8241, 0.1362, 0.9668], ["Ge", 0.1938, 0.617, 0.6679], ["O", 0.3013, 0.7413, 0.882], ["O", 0.7312, 0.9134, 0.8449], ["O", 0.6178, 0.3017, 0.5973], ["O", 0.702, 0.1764, 0.6427], ["O", 0.1134, 0.0439, 0.6381], ["O", 0.1898, 0.8093, 0.5985], ["B", 0.4307, 0.1006, 0.6908], ["Ge", 0.6968, 0.1758, 0.9508], ["B", 0.4196, 0.3013, 0.9524], ["Ge", 0.7068, 0.9618, 0.7231], ["B", 0.4997, 0.2522, 0.7653], ["O", 0.0324, 0.4627, 0.7884], ["O", 0.534, 0.8486, 0.9167], ["O", 0.976, 0.1405, 0.9207], ["O", 0.8003, 0.8757, 0.73], ["B", 0.2375, 0.7346, 0.6108], ["O", 0.5404, 0.9906, 0.8677], ["Ge", 0.897, 0.3192, 0.8044], ["Ge", 0.6561, 0.4971, 0.6633], ["O", 0.5054, 0.3553, 0.9313], ["B", 0.917, 0.2398, 0.7164], ["O", 0.6469, 0.8129, 0.9652], ["O", 0.9857, 0.6001, 0.86], ["O", 0.3076, 0.1918, 0.5965], ["O", 0.4188, 0.109, 0.6379], ["Ge", 0.719, 0.0066, 0.7858], ["Ge", 0.1379, 0.9683, 0.699], ["B", 0.0042, 0.0624, 0.6228], ["O", 0.0219, 0.2332, 0.7296], ["O", 0.6707, 0.6413, 0.9162], ["O", 0.8912, 0.3439, 0.94], ["O", 0.9255, 0.8084, 0.8413], ["Ge", 0.7785, 0.7975, 0.8575], ["O", 0.5444, 0.0032, 0.9637], ["O", 0.9423, 0.3287, 0.838], ["O", 0.7763, 0.6525, 0.6482], ["Ge", 0.0279, 0.4657, 0.8608], ["O", 0.486, 0.2295, 0.7029], ["Ge", 0.3042, 0.1708, 0.6302], ["O", 0.5138, 0.0053, 0.5978], ["O", 0.1837, 0.8617, 0.9612], ["O", 0.5795, 0.3925, 0.8624], ["Ge", 0.4987, 0.7554, 0.6197], ["O", 0.0006, 0.3655, 0.6338], ["B", 0.8502, 0.6896, 0.6246], ["O", 0.707, 0.5549, 0.9686], ["O", 0.1413, 0.8695, 0.7254], ["Ge", 0.0207, 0.7254, 0.7435], ["Ge", 0.5704, 0.145, 0.6191], ["B", 0.6142, 0.2648, 0.8078], ["O", 0.5368, 0.4729, 0.5963], ["O", 0.1308, 0.3591, 0.9638], ["O", 0.2418, 0.4893, 0.6733], ["O", 0.0407, 0.0614, 0.9664], ["O", 0.7429, 0.3187, 0.7962], ["O", 0.5793, 0.844, 0.7018], ["Ge", 0.5146, 0.8311, 0.9511], ["Ge", 0.8581, 0.1975, 0.6285], ["O", 0.8739, 0.1643, 0.7912], ["Ge", 0.6731, 0.5065, 0.9344], ["O", 0.2961, 0.2942, 0.6504], ["O", 0.4247, 0.7316, 0.8424], ["O", 0.3056, 0.7572, 0.6885], ["O", 0.9248, 0.366, 0.715], ["B", 0.0679, 0.4117, 0.6089], ["O", 0.2169, 0.6985, 0.6371], ["O", 0.4446, 0.5908, 0.6327], ["O", 0.6785, 0.1651, 0.9163], ["O", 0.0237, 0.6638, 0.8056], ["O", 0.8933, 0.6004, 0.723], ["O", 0.9725, 0.8161, 0.6262], ["O", 0.0259, 0.5732, 0.6759], ["O", 0.9928, 0.0439, 0.5971], ["O", 0.6495, 0.2842, 0.9665], ["B", 0.3118, 0.674, 0.8596], ["O", 0.6484, 0.9967, 0.7537], ["O", 0.2953, 0.0331, 0.6825], ["O", 0.1514, 0.0198, 0.9182], ["O", 0.7278, 0.2984, 0.8722], ["O", 0.5863, 0.9735, 0.809], ["O", 0.0509, 0.5115, 0.5963], ["O", 0.3928, 0.3745, 0.9709], ["O", 0.0274, 0.8645, 0.6729], ["B", 0.0523, 0.5938, 0.7859], ["O", 0.5225, 0.8698, 0.6462], ["Ge", 0.5685, 0.9023, 0.8412], ["B", 0.5833, 0.4001, 0.6091], ["B", 0.4912, 0.248, 0.7293], ["Ge", 0.3756, 0.4709, 0.6585], ["O", 0.0428, 0.0629, 0.7549], ["O", 0.8253, 0.848, 0.8909], ["B", 0.632, 0.3034, 0.8567], ["Ge", 0.4392, 0.8975, 0.8953], ["O", 0.6425, 0.8131, 0.5996], ["O", 0.3781, 0.986, 0.915], ["O", 0.5036, 0.2433, 0.7919], ["O", 0.5877, 0.2252, 0.8338], ["O", 0.7907, 0.4814, 0.9158], ["O", 0.5153, 0.0452, 0.6885], ["O", 0.9807, 0.3929, 0.8926], ["O", 0.3459, 0.714, 0.5984], ["Ge", 0.2659, 0.9941, 0.9381], ["O", 0.5994, 0.3394, 0.7462], ["Ge", 0.0028, 0.0062, 0.9334], ["O", 0.3511, 0.1548, 0.9591], ["O", 0.6358, 0.6274, 0.8572], ["O", 0.1429, 0.3538, 0.5993]]}, "structure_after_r2scan": {"lattice_angstrom": [[9.567, 5.524, 0.0], [-9.567, 5.524, 0.0], [0.0, 0.0, 49.925]], "sites_fractional": [["Ga", 0.0037, 0.4996, 0.5609], ["Ga", 0.1687, 0.8321, 0.5622], ["Ga", 0.9995, 0.004, 0.5616], ["Ga", 0.1643, 0.3347, 0.5634], ["Ga", 0.3325, 0.6704, 0.5603], ["Ga", 0.3295, 0.1689, 0.5612], ["Ga", 0.5047, 0.4981, 0.5614], ["Ga", 0.6626, 0.8325, 0.5629], ["Ga", 0.5006, 0.0026, 0.5612], ["Ga", 0.6635, 0.3291, 0.5598], ["Ga", 0.8335, 0.6655, 0.565], ["Ga", 0.8331, 0.1668, 0.5602], ["N", 0.1672, 0.6677, 0.5475], ["N", 0.3319, 0.0022, 0.5495], ["N", 0.1642, 0.1702, 0.5487], ["N", 0.3364, 0.5022, 0.5507], ["N", 0.4997, 0.8356, 0.5486], ["N", 0.498, 0.3304, 0.5476], ["N", 0.6704, 0.6691, 0.5499], ["N", 0.8291, 0.9969, 0.5492], ["N", 0.6655, 0.1663, 0.5477], ["N", 0.8333, 0.4996, 0.5504], ["N", 1.0, 0.8339, 0.5511], ["N", 0.0001, 0.3325, 0.5479], ["Ga", 0.1668, 0.667, 0.5093], ["Ga", 0.3331, 0.0004, 0.5103], ["Ga", 0.1662, 0.1677, 0.51], ["Ga", 0.3334, 0.4997, 0.5107], ["Ga", 0.5006, 0.834, 0.5099], ["Ga", 0.4993, 0.3327, 0.5093], ["Ga", 0.668, 0.6676, 0.5107], ["Ga", 0.8323, 0.9992, 0.5102], ["Ga", 0.6664, 0.1665, 0.5093], ["Ga", 0.8337, 0.5006, 0.5106], ["Ga", 0.9996, 0.833, 0.511], ["Ga", 0.0005, 0.3333, 0.5097], ["N", 0.0, 0.5, 0.4972], ["N", 0.1667, 0.8333, 0.4972], ["N", 0.0, 0.0, 0.4972], ["N", 0.1667, 0.3333, 0.4972], ["N", 0.3333, 0.6667, 0.4972], ["N", 0.3333, 0.1667, 0.4972], ["N", 0.5, 0.5, 0.4972], ["N", 0.6667, 0.8333, 0.4972], ["N", 0.5, 0.0, 0.4972], ["N", 0.6667, 0.3333, 0.4972], ["N", 0.8333, 0.6667, 0.4972], ["N", 0.8333, 0.1667, 0.4972], ["Ga", 0.0, 0.5, 0.458], ["Ga", 0.1667, 0.8333, 0.458], ["Ga", 0.0, 0.0, 0.458], ["Ga", 0.1667, 0.3333, 0.458], ["Ga", 0.3333, 0.6667, 0.458], ["Ga", 0.3333, 0.1667, 0.458], ["Ga", 0.5, 0.5, 0.458], ["Ga", 0.6667, 0.8333, 0.458], ["Ga", 0.5, 0.0, 0.458], ["Ga", 0.6667, 0.3333, 0.458], ["Ga", 0.8333, 0.6667, 0.458], ["Ga", 0.8333, 0.1667, 0.458], ["N", 0.1667, 0.6667, 0.4451], ["N", 0.3333, 1.0, 0.4451], ["N", 0.1667, 0.1667, 0.4451], ["N", 0.3333, 0.5, 0.4451], ["N", 0.5, 0.8333, 0.4451], ["N", 0.5, 0.3333, 0.4451], ["N", 0.6667, 0.6667, 0.4451], ["N", 0.8333, 1.0, 0.4451], ["N", 0.6667, 0.1667, 0.4451], ["N", 0.8333, 0.5, 0.4451], ["N", 0.0, 0.8333, 0.4451], ["N", 1.0, 0.3333, 0.4451], ["Ga", 0.1667, 0.6667, 0.4059], ["Ga", 0.3333, 1.0, 0.4059], ["Ga", 0.1667, 0.1667, 0.4059], ["Ga", 0.3333, 0.5, 0.4059], ["Ga", 0.5, 0.8333, 0.4059], ["Ga", 0.5, 0.3333, 0.4059], ["Ga", 0.6667, 0.6667, 0.4059], ["Ga", 0.8333, 1.0, 0.4059], ["Ga", 0.6667, 0.1667, 0.4059], ["Ga", 0.8333, 0.5, 0.4059], ["Ga", 0.0, 0.8333, 0.4059], ["Ga", 1.0, 0.3333, 0.4059], ["N", 0.0, 0.5, 0.3931], ["N", 0.1667, 0.8333, 0.3931], ["N", 0.0, 0.0, 0.3931], ["N", 0.1667, 0.3333, 0.3931], ["N", 0.3333, 0.6667, 0.3931], ["N", 0.3333, 0.1667, 0.3931], ["N", 0.5, 0.5, 0.3931], ["N", 0.6667, 0.8333, 0.3931], ["N", 0.5, 0.0, 0.3931], ["N", 0.6667, 0.3333, 0.3931], ["N", 0.8333, 0.6667, 0.3931], ["N", 0.8333, 0.1667, 0.3931], ["Ga", 0.0, 0.5, 0.3539], ["Ga", 0.1667, 0.8333, 0.3539], ["Ga", 0.0, 0.0, 0.3539], ["Ga", 0.1667, 0.3333, 0.3539], ["Ga", 0.3333, 0.6667, 0.3539], ["Ga", 0.3333, 0.1667, 0.3539], ["Ga", 0.5, 0.5, 0.3539], ["Ga", 0.6667, 0.8333, 0.3539], ["Ga", 0.5, 0.0, 0.3539], ["Ga", 0.6667, 0.3333, 0.3539], ["Ga", 0.8333, 0.6667, 0.3539], ["Ga", 0.8333, 0.1667, 0.3539], ["N", 0.1667, 0.6667, 0.3411], ["N", 0.3333, 1.0, 0.3411], ["N", 0.1667, 0.1667, 0.3411], ["N", 0.3333, 0.5, 0.3411], ["N", 0.5, 0.8333, 0.3411], ["N", 0.5, 0.3333, 0.3411], ["N", 0.6667, 0.6667, 0.3411], ["N", 0.8333, 1.0, 0.3411], ["N", 0.6667, 0.1667, 0.3411], ["N", 0.8333, 0.5, 0.3411], ["N", 0.0, 0.8333, 0.3411], ["N", 1.0, 0.3333, 0.3411], ["H", 0.3333, 1.0, 0.3207], ["H", 0.1667, 0.1667, 0.3207], ["H", 0.3333, 0.5, 0.3207], ["H", 0.5, 0.8333, 0.3207], ["H", 0.6667, 0.6667, 0.3207], ["H", 0.6667, 0.1667, 0.3207], ["H", 0.8333, 0.5, 0.3207], ["H", 0.0, 0.8333, 0.3207], ["H", 1.0, 0.3333, 0.3207], ["Ga", 0.0027, 0.4976, 0.0053], ["Ga", 0.1688, 0.8381, 0.9974], ["Ga", 0.0027, 0.0017, 0.0002], ["Ga", 0.174, 0.336, 0.9978], ["Ga", 0.3368, 0.6697, 0.9992], ["Ga", 0.3374, 0.172, 0.9995], ["Ga", 0.5009, 0.4954, 0.9993], ["Ga", 0.6654, 0.8309, 0.0009], ["Ga", 0.5042, 0.0017, 0.0015], ["Ga", 0.6686, 0.3309, 0.0017], ["Ga", 0.82, 0.6568, 0.9977], ["Ga", 0.8345, 0.161, 0.0038], ["N", 0.1675, 0.6699, 0.0115], ["N", 0.3354, 0.0024, 0.0119], ["N", 0.172, 0.1704, 0.0128], ["N", 0.3346, 0.5037, 0.0123], ["N", 0.5004, 0.835, 0.014], ["N", 0.5043, 0.332, 0.0139], ["N", 0.6626, 0.6638, 0.0134], ["N", 0.8346, 0.9947, 0.0139], ["N", 0.6696, 0.1646, 0.0147], ["N", 0.8363, 0.5001, 0.0127], ["N", 0.9947, 0.8269, 0.0102], ["N", 0.002, 0.3311, 0.0138], ["Ga", 0.1688, 0.6691, 0.0518], ["Ga", 0.3337, 0.001, 0.0515], ["Ga", 0.168, 0.1681, 0.0517], ["Ga", 0.3336, 0.5005, 0.0512], ["Ga", 0.5003, 0.8335, 0.0523], ["Ga", 0.4997, 0.3332, 0.0523], ["Ga", 0.6655, 0.6659, 0.052], ["Ga", 0.8333, 0.9981, 0.0526], ["Ga", 0.6664, 0.1661, 0.053], ["Ga", 0.8326, 0.5005, 0.0523], ["Ga", 0.9986, 0.8318, 0.0507], ["Ga", 0.0011, 0.3323, 0.0529], ["N", 0.0, 0.5, 0.0648], ["N", 0.1667, 0.8333, 0.0648], ["N", 0.0, 0.0, 0.0648], ["N", 0.1667, 0.3333, 0.0648], ["N", 0.3333, 0.6667, 0.0648], ["N", 0.3333, 0.1667, 0.0648], ["N", 0.5, 0.5, 0.0648], ["N", 0.6667, 0.8333, 0.0648], ["N", 0.5, 0.0, 0.0648], ["N", 0.6667, 0.3333, 0.0648], ["N", 0.8333, 0.6667, 0.0648], ["N", 0.8333, 0.1667, 0.0648], ["Ga", 0.0, 0.5, 0.104], ["Ga", 0.1667, 0.8333, 0.104], ["Ga", 0.0, 0.0, 0.104], ["Ga", 0.1667, 0.3333, 0.104], ["Ga", 0.3333, 0.6667, 0.104], ["Ga", 0.3333, 0.1667, 0.104], ["Ga", 0.5, 0.5, 0.104], ["Ga", 0.6667, 0.8333, 0.104], ["Ga", 0.5, 0.0, 0.104], ["Ga", 0.6667, 0.3333, 0.104], ["Ga", 0.8333, 0.6667, 0.104], ["Ga", 0.8333, 0.1667, 0.104], ["N", 0.1667, 0.6667, 0.1169], ["N", 0.3333, 1.0, 0.1169], ["N", 0.1667, 0.1667, 0.1169], ["N", 0.3333, 0.5, 0.1169], ["N", 0.5, 0.8333, 0.1169], ["N", 0.5, 0.3333, 0.1169], ["N", 0.6667, 0.6667, 0.1169], ["N", 0.8333, 1.0, 0.1169], ["N", 0.6667, 0.1667, 0.1169], ["N", 0.8333, 0.5, 0.1169], ["N", 0.0, 0.8333, 0.1169], ["N", 1.0, 0.3333, 0.1169], ["Ga", 0.1667, 0.6667, 0.1561], ["Ga", 0.3333, 1.0, 0.1561], ["Ga", 0.1667, 0.1667, 0.1561], ["Ga", 0.3333, 0.5, 0.1561], ["Ga", 0.5, 0.8333, 0.1561], ["Ga", 0.5, 0.3333, 0.1561], ["Ga", 0.6667, 0.6667, 0.1561], ["Ga", 0.8333, 1.0, 0.1561], ["Ga", 0.6667, 0.1667, 0.1561], ["Ga", 0.8333, 0.5, 0.1561], ["Ga", 0.0, 0.8333, 0.1561], ["Ga", 1.0, 0.3333, 0.1561], ["N", 0.0, 0.5, 0.1689], ["N", 0.1667, 0.8333, 0.1689], ["N", 0.0, 0.0, 0.1689], ["N", 0.1667, 0.3333, 0.1689], ["N", 0.3333, 0.6667, 0.1689], ["N", 0.3333, 0.1667, 0.1689], ["N", 0.5, 0.5, 0.1689], ["N", 0.6667, 0.8333, 0.1689], ["N", 0.5, 0.0, 0.1689], ["N", 0.6667, 0.3333, 0.1689], ["N", 0.8333, 0.6667, 0.1689], ["N", 0.8333, 0.1667, 0.1689], ["Ga", 0.0, 0.5, 0.2081], ["Ga", 0.1667, 0.8333, 0.2081], ["Ga", 0.0, 0.0, 0.2081], ["Ga", 0.1667, 0.3333, 0.2081], ["Ga", 0.3333, 0.6667, 0.2081], ["Ga", 0.3333, 0.1667, 0.2081], ["Ga", 0.5, 0.5, 0.2081], ["Ga", 0.6667, 0.8333, 0.2081], ["Ga", 0.5, 0.0, 0.2081], ["Ga", 0.6667, 0.3333, 0.2081], ["Ga", 0.8333, 0.6667, 0.2081], ["Ga", 0.8333, 0.1667, 0.2081], ["N", 0.1667, 0.6667, 0.2209], ["N", 0.3333, 1.0, 0.2209], ["N", 0.1667, 0.1667, 0.2209], ["N", 0.3333, 0.5, 0.2209], ["N", 0.5, 0.8333, 0.2209], ["N", 0.5, 0.3333, 0.2209], ["N", 0.6667, 0.6667, 0.2209], ["N", 0.8333, 1.0, 0.2209], ["N", 0.6667, 0.1667, 0.2209], ["N", 0.8333, 0.5, 0.2209], ["N", 0.0, 0.8333, 0.2209], ["N", 1.0, 0.3333, 0.2209], ["H", 0.3333, 1.0, 0.2413], ["H", 0.1667, 0.1667, 0.2413], ["H", 0.3333, 0.5, 0.2413], ["H", 0.5, 0.8333, 0.2413], ["H", 0.6667, 0.6667, 0.2413], ["H", 0.6667, 0.1667, 0.2413], ["H", 0.8333, 0.5, 0.2413], ["H", 0.0, 0.8333, 0.2413], ["H", 1.0, 0.3333, 0.2413], ["O", 0.089, 0.674, 0.7617], ["O", 0.8691, 0.8423, 0.934], ["O", 0.192, 0.5562, 0.8523], ["O", 0.9022, 0.7742, 0.765], ["O", 0.5752, 0.3859, 0.6366], ["O", 0.7879, 0.1449, 0.7081], ["O", 0.7564, 0.894, 0.7866], ["B", 0.0373, 0.9118, 0.6486], ["Ge", 0.9043, 0.6602, 0.8327], ["O", 0.3611, 0.1617, 0.7502], ["Ge", 0.983, 0.2661, 0.9454], ["O", 0.3497, 0.7126, 0.9635], ["B", 0.7807, 0.7809, 0.9126], ["O", 0.7288, 0.4292, 0.6823], ["O", 0.8222, 0.6334, 0.6015], ["O", 0.9157, 0.0888, 0.6388], ["B", 0.6361, 0.5281, 0.8511], ["O", 0.0955, 0.1234, 0.7105], ["O", 0.7262, 0.5341, 0.8308], ["Ge", 0.8041, 0.3485, 0.9044], ["Ge", 0.872, 0.9115, 0.761], ["B", 0.041, 0.1417, 0.734], ["Ge", 0.4658, 0.8895, 0.6791], ["Ge", 0.8878, 0.4985, 0.6988], ["O", 0.8087, 0.1913, 0.5951], ["O", 0.517, 0.5144, 0.6791], ["O", 0.8243, 0.1445, 0.9663], ["Ge", 0.1873, 0.6249, 0.6679], ["O", 0.2897, 0.749, 0.8824], ["O", 0.7181, 0.926, 0.8439], ["O", 0.615, 0.3042, 0.5977], ["O", 0.6974, 0.1789, 0.6425], ["O", 0.1121, 0.054, 0.6382], ["O", 0.1825, 0.8082, 0.5979], ["B", 0.4251, 0.117, 0.6933], ["Ge", 0.6931, 0.1792, 0.9507], ["B", 0.422, 0.3116, 0.9522], ["Ge", 0.6929, 0.98, 0.7232], ["B", 0.4595, 0.2502, 0.7692], ["O", 0.9807, 0.4596, 0.7834], ["O", 0.5253, 0.8503, 0.9164], ["O", 0.9774, 0.1524, 0.9204], ["O", 0.7943, 0.9022, 0.7297], ["B", 0.2308, 0.7342, 0.6102], ["O", 0.5307, 0.9997, 0.8685], ["Ge", 0.8626, 0.3241, 0.8036], ["Ge", 0.6527, 0.5041, 0.6631], ["O", 0.5071, 0.3643, 0.931], ["B", 0.9042, 0.2564, 0.7191], ["O", 0.645, 0.8172, 0.9646], ["O", 0.9739, 0.6163, 0.8598], ["O", 0.309, 0.2012, 0.5965], ["O", 0.4107, 0.1114, 0.6379], ["Ge", 0.6942, 0.0128, 0.7858], ["Ge", 0.1313, 0.9931, 0.701], ["B", 0.0005, 0.0657, 0.6223], ["O", 0.9984, 0.2382, 0.7338], ["O", 0.668, 0.6506, 0.9151], ["O", 0.8926, 0.3552, 0.9394], ["O", 0.9075, 0.8177, 0.8393], ["Ge", 0.7649, 0.8099, 0.8566], ["O", 0.5429, 0.0069, 0.9636], ["O", 0.926, 0.35, 0.836], ["O", 0.7738, 0.659, 0.6482], ["Ge", 0.0145, 0.4809, 0.8597], ["O", 0.4892, 0.2406, 0.7076], ["Ge", 0.3019, 0.1803, 0.6303], ["O", 0.5086, 0.0088, 0.5978], ["O", 0.1823, 0.8699, 0.9613], ["O", 0.5689, 0.4087, 0.8654], ["Ge", 0.4944, 0.7646, 0.6197], ["O", 0.9972, 0.3678, 0.6337], ["B", 0.8541, 0.698, 0.6253], ["O", 0.7105, 0.5657, 0.9678], ["O", 0.1316, 0.8888, 0.7267], ["Ge", 0.0048, 0.7408, 0.7428], ["Ge", 0.5634, 0.1468, 0.6196], ["B", 0.5745, 0.2584, 0.8108], ["O", 0.5424, 0.4812, 0.5962], ["O", 0.13, 0.3671, 0.964], ["O", 0.2424, 0.5031, 0.6737], ["O", 0.0385, 0.0651, 0.9662], ["O", 0.6988, 0.3062, 0.7977], ["O", 0.5723, 0.8615, 0.7009], ["Ge", 0.5111, 0.8341, 0.9509], ["Ge", 0.8536, 0.201, 0.6282], ["O", 0.8479, 0.1704, 0.7915], ["Ge", 0.6735, 0.5186, 0.9338], ["O", 0.2929, 0.3062, 0.6495], ["O", 0.4122, 0.7417, 0.8423], ["O", 0.2941, 0.7706, 0.6878], ["O", 0.9264, 0.3886, 0.7169], ["B", 0.0671, 0.4123, 0.6089], ["O", 0.2127, 0.6998, 0.6365], ["O", 0.4455, 0.6001, 0.6324], ["O", 0.678, 0.1719, 0.9163], ["O", 0.9997, 0.6653, 0.805], ["O", 0.8864, 0.6214, 0.7202], ["O", 0.9782, 0.8224, 0.6284], ["O", 0.0166, 0.5759, 0.6746], ["O", 0.9894, 0.0405, 0.5968], ["O", 0.6484, 0.2894, 0.9664], ["B", 0.299, 0.6845, 0.8593], ["O", 0.6256, 0.005, 0.7536], ["O", 0.2907, 0.0635, 0.6848], ["O", 0.151, 0.0296, 0.918], ["O", 0.7134, 0.3072, 0.8732], ["O", 0.5632, 0.9811, 0.8093], ["O", 0.0563, 0.5151, 0.5959], ["O", 0.3955, 0.3864, 0.9703], ["O", 0.0227, 0.8865, 0.675], ["B", 0.0207, 0.5972, 0.784], ["O", 0.5129, 0.8791, 0.6459], ["Ge", 0.5539, 0.9123, 0.8413], ["B", 0.5818, 0.4037, 0.6093], ["B", 0.4704, 0.2552, 0.7334], ["Ge", 0.3736, 0.482, 0.6585], ["O", 0.0301, 0.069, 0.7572], ["O", 0.8158, 0.8601, 0.8898], ["B", 0.6138, 0.3138, 0.8593], ["Ge", 0.4302, 0.9023, 0.8957], ["O", 0.6383, 0.8211, 0.5997], ["O", 0.378, 0.9965, 0.9158], ["O", 0.4594, 0.2307, 0.7956], ["O", 0.5558, 0.2306, 0.8373], ["O", 0.7924, 0.4936, 0.9159], ["O", 0.5034, 0.0574, 0.6879], ["O", 0.972, 0.4016, 0.8909], ["O", 0.3421, 0.7173, 0.598], ["Ge", 0.2634, 0.0033, 0.9384], ["O", 0.5597, 0.353, 0.7521], ["Ge", 0.0016, 0.0165, 0.933], ["O", 0.3519, 0.1643, 0.9592], ["O", 0.6208, 0.6406, 0.8567], ["O", 0.1378, 0.3496, 0.5994]]}, "definitions": "The barrier for holes is the channel's valence edge less the insulator's, and that for electrons is the insulator's conduction edge less the channel's. By our own rule, the glass's valence edge passes over one filled level for every 20 anions, which in oxides usually puts it 0.2 to 0.7 eV under the highest, and with nitrogen can put it further. Its conduction edge passes over up to as many empty levels that are spread over fewer than ten atoms.", "run_times": ["r²SCAN and HSE06 on the channel's crystal (4 atoms): 11 s on 16 vCPUs (Intel Xeon).", "melt, quench and vibrations of the glass with PET-MAD, 6 runs (126 atoms): 2,141 to 2,274 s each on 4 vCPUs (AMD EPYC).", "r²SCAN relaxation of the glass in the DFT code, 6 runs (126 atoms): 242 to 1,157 s each on 16 vCPUs (AMD EPYC, Intel Xeon).", "levels of the glass in the DFT code, once with HSE06 and twice with dielectric-dependent PBE0, 6 runs (126 atoms): 483 to 1,275 s each on 16 vCPUs (AMD EPYC, Intel Xeon).", "melt and quench of the insulator on the channel with PET-MAD, 10 runs (303 atoms): 736 to 1,977 s each on 16 vCPUs (AMD EPYC, Intel Xeon).", "r²SCAN relaxation of the stack in the DFT code, 10 runs (393 atoms): 445 to 1,421 s each on 16 vCPUs (AMD EPYC, Intel Xeon)."]}